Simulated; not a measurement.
{"formula": "YScSi4CN6", "space_group": "P6_3mc", "property": "infrared spectrum", "method": {"name": "r²SCAN, from the harmonic vibrations at Γ and the Born charges", "program": "dft", "known_error": "In our tests of r²SCAN on 200 measured infrared and Raman lines of 41 crystals, half of the frequencies were within 1.6% and nine in ten within 7%, soft ones worst, but no intensity was compared with a measurement."}, "notes": ["By symmetry, the optical modes are 13E2, seen in Raman spectra alone; 9A1 + 12E1, seen in both Raman and infrared spectra; and 3A2 + 10B1 + 3B2, seen in neither.", "Only a few kinds of bond are examined in naming a mode's motion, so it may also stretch others.", "The lines are at their harmonic, transverse frequencies, and a negative one is imaginary. Stability away from Γ wasn't calculated. Intensities are areas, averaged over directions and for a mole of the formula as it's written. A relative one has the largest as 100, and is null where symmetry forbids the line. Brackets give the direction of the field that is absorbed. Only the main shares of the kinetic energy are given.", "The remaining notes are on the crystal's structure and ground state.", "The gap in r²SCAN is typically 20 to 30% too narrow, by our tests."], "caution": "Some of these results are doubtful; see the notes after them.", "structure": {"cell": {"a": 5.858, "c": 9.842}, "sites": [["Y", "2b", "1/3", "2/3", 0], ["Sc", "2b", "1/3", "2/3", 0.3353], ["Si", "2a", 0, 0, 0.3983], ["Si", "6c", 0.1692, 0.8308, 0.6388], ["C", "2a", 0, 0, 0.2106], ["N", "6c", 0.1587, 0.8413, 0.4619], ["N", "6c", 0.4979, 0.5021, 0.6849]], "relaxed_in": "r²SCAN", "starting_structure": "a calculated one from the Open Quantum Materials Database"}, "values": {"infrared_active_lines": 21, "strongest_line_cm-1": null, "as_calculated_for_the_unstable_structure": {"strongest_line_cm-1": 837, "its_intensity_km_per_mol": 6358, "total_intensity_km_per_mol": 17819, "highest_polar_longitudinal_frequency_cm-1": 1009, "lines": [{"frequency_cm-1": -182, "symmetry": "B2", "relative_intensity": null, "raman_active": false, "kinetic_energy": "N 93%"}, {"frequency_cm-1": -156, "symmetry": "A2", "relative_intensity": null, "raman_active": false, "kinetic_energy": "N 93%"}, {"frequency_cm-1": -95, "symmetry": "E1 (⊥ c)", "relative_intensity": 16, "raman_active": true, "kinetic_energy": "Y 58%, N 32%"}, {"frequency_cm-1": -88, "symmetry": "E2", "relative_intensity": null, "raman_active": true, "kinetic_energy": "Y 81%, N 16%"}, {"frequency_cm-1": 134, "symmetry": "B1", "relative_intensity": null, "raman_active": false, "kinetic_energy": "Y 90%"}, {"frequency_cm-1": 160, "symmetry": "E2", "relative_intensity": null, "raman_active": true, "kinetic_energy": "N 49%, Si 47%"}, {"frequency_cm-1": 166, "symmetry": "A1 (∥ c)", "relative_intensity": 4, "raman_active": true, "kinetic_energy": "Y 71%, Si 17%"}, {"frequency_cm-1": 172, "symmetry": "E2", "relative_intensity": null, "raman_active": true, "kinetic_energy": "Sc 49%, N 29%"}, {"frequency_cm-1": 203, "symmetry": "E1 (⊥ c)", "relative_intensity": 1, "raman_active": true, "kinetic_energy": "N 69%, Si 17%"}, {"frequency_cm-1": 260, "symmetry": "E1 (⊥ c)", "relative_intensity": 8, "raman_active": true, "kinetic_energy": "Sc 73%"}, {"frequency_cm-1": 282, "symmetry": "E2", "relative_intensity": null, "raman_active": true, "kinetic_energy": "Si 58%, N 33%"}, {"frequency_cm-1": 302, "symmetry": "E2", "relative_intensity": null, "raman_active": true, "kinetic_energy": "N 41%, Sc 37%"}, {"frequency_cm-1": 303, "symmetry": "B1", "relative_intensity": null, "raman_active": false, "kinetic_energy": "Sc 76%"}, {"frequency_cm-1": 310, "symmetry": "A1 (∥ c)", "relative_intensity": 7, "raman_active": true, "kinetic_energy": "Sc 83%"}, {"frequency_cm-1": 310, "symmetry": "B1", "relative_intensity": null, "raman_active": false, "kinetic_energy": "Si 56%, N 42%"}, {"frequency_cm-1": 354, "symmetry": "A2", "relative_intensity": null, "raman_active": false, "kinetic_energy": "Si 67%, N 33%"}, {"frequency_cm-1": 355, "symmetry": "B2", "relative_intensity": null, "raman_active": false, "kinetic_energy": "Si 66%, N 34%"}, {"frequency_cm-1": 370, "symmetry": "E1 (⊥ c)", "relative_intensity": 5, "raman_active": true, "kinetic_energy": "Si 66%, N 29%"}, {"frequency_cm-1": 380, "symmetry": "E2", "relative_intensity": null, "raman_active": true, "kinetic_energy": "N 54%, Si 42%"}, {"frequency_cm-1": 388, "symmetry": "E1 (⊥ c)", "relative_intensity": 20, "raman_active": true, "kinetic_energy": "N 56%, Si 38%"}, {"frequency_cm-1": 435, "symmetry": "B1", "relative_intensity": null, "raman_active": false, "kinetic_energy": "Si 66%"}, {"frequency_cm-1": 450, "symmetry": "E1 (⊥ c)", "relative_intensity": 4, "raman_active": true, "kinetic_energy": "Si 51%, N 43%"}, {"frequency_cm-1": 457, "symmetry": "A1 (∥ c)", "relative_intensity": 14, "raman_active": true, "kinetic_energy": "N 64%, Si 30%"}, {"frequency_cm-1": 493, "symmetry": "E2", "relative_intensity": null, "raman_active": true, "kinetic_energy": "N 49%, Si 42%"}, {"frequency_cm-1": 523, "symmetry": "E2", "relative_intensity": null, "raman_active": true, "kinetic_energy": "N 64%, Si 33%"}, {"frequency_cm-1": 529, "symmetry": "E1 (⊥ c)", "relative_intensity": 0, "raman_active": true, "kinetic_energy": "N 60%, Si 36%"}, {"frequency_cm-1": 558, "symmetry": "B1", "relative_intensity": null, "raman_active": false, "kinetic_energy": "N 75%, Si 17%"}, {"frequency_cm-1": 614, "symmetry": "A1 (∥ c)", "relative_intensity": 0, "raman_active": true, "kinetic_energy": "Si 65%, N 31%"}, {"frequency_cm-1": 632, "symmetry": "A1 (∥ c)", "relative_intensity": 2, "raman_active": true, "kinetic_energy": "Si 76%, N 20%"}, {"frequency_cm-1": 686, "symmetry": "B1", "relative_intensity": null, "raman_active": false, "kinetic_energy": "Si 64%, N 35%"}, {"frequency_cm-1": 721, "symmetry": "E1 (⊥ c)", "relative_intensity": 4, "raman_active": true, "kinetic_energy": "N 69%, Si 26%", "motion": "stretches Si–N"}, {"frequency_cm-1": 725, "symmetry": "E2", "relative_intensity": null, "raman_active": true, "kinetic_energy": "N 58%, Si 41%", "motion": "stretches Si–N"}, {"frequency_cm-1": 756, "symmetry": "B1", "relative_intensity": null, "raman_active": false, "kinetic_energy": "N 60%, Si 35%"}, {"frequency_cm-1": 759, "symmetry": "A1 (∥ c)", "relative_intensity": 26, "raman_active": true, "kinetic_energy": "N 75%, Si 25%", "motion": "stretches Si–N"}, {"frequency_cm-1": 769, "symmetry": "E1 (⊥ c)", "relative_intensity": 13, "raman_active": true, "kinetic_energy": "Si 51%, N 45%", "motion": "stretches Si–N"}, {"frequency_cm-1": 778, "symmetry": "E2", "relative_intensity": null, "raman_active": true, "kinetic_energy": "Si 51%, N 48%", "motion": "stretches Si–N"}, {"frequency_cm-1": 789, "symmetry": "A1 (∥ c)", "relative_intensity": 17, "raman_active": true, "kinetic_energy": "N 71%, Si 25%", "motion": "stretches Si–N"}, {"frequency_cm-1": 834, "symmetry": "E2", "relative_intensity": null, "raman_active": true, "kinetic_energy": "C 72%, Si 23%", "motion": "stretches Si–C"}, {"frequency_cm-1": 837, "symmetry": "E1 (⊥ c)", "relative_intensity": 100, "raman_active": true, "kinetic_energy": "C 54%, Si 29%, N 17%", "motion": "stretches Si–C"}, {"frequency_cm-1": 852, "symmetry": "B1", "relative_intensity": null, "raman_active": false, "kinetic_energy": "N 89%", "motion": "stretches Si–N"}, {"frequency_cm-1": 877, "symmetry": "E2", "relative_intensity": null, "raman_active": true, "kinetic_energy": "N 76%, Si 24%", "motion": "stretches Si–N"}, {"frequency_cm-1": 888, "symmetry": "B2", "relative_intensity": null, "raman_active": false, "kinetic_energy": "N 73%, Si 27%", "motion": "stretches Si–N"}, {"frequency_cm-1": 888, "symmetry": "A2", "relative_intensity": null, "raman_active": false, "kinetic_energy": "N 74%, Si 26%", "motion": "stretches Si–N"}, {"frequency_cm-1": 892, "symmetry": "E1 (⊥ c)", "relative_intensity": 10, "raman_active": true, "kinetic_energy": "N 71%, Si 20%", "motion": "stretches Si–N"}, {"frequency_cm-1": 903, "symmetry": "A1 (∥ c)", "relative_intensity": 3, "raman_active": true, "kinetic_energy": "C 79%", "motion": "stretches Si–C"}, {"frequency_cm-1": 923, "symmetry": "E2", "relative_intensity": null, "raman_active": true, "kinetic_energy": "N 79%", "motion": "stretches Si–N"}, {"frequency_cm-1": 923, "symmetry": "E1 (⊥ c)", "relative_intensity": 10, "raman_active": true, "kinetic_energy": "N 75%", "motion": "stretches Si–N"}, {"frequency_cm-1": 933, "symmetry": "A1 (∥ c)", "relative_intensity": 14, "raman_active": true, "kinetic_energy": "N 86%", "motion": "stretches Si–N"}, {"frequency_cm-1": 946, "symmetry": "B1", "relative_intensity": null, "raman_active": false, "kinetic_energy": "C 67%, Si 20%", "motion": "stretches Si–C"}, {"frequency_cm-1": 993, "symmetry": "B1", "relative_intensity": null, "raman_active": false, "kinetic_energy": "N 71%, Si 23%", "motion": "stretches Si–N"}]}}, "ground_state": {"method": "r²SCAN", "program": "dft", "energy_above_hull_meV_per_atom": 36, "magnetic_order": "none"}, "notes_on_the_results": {"notes": ["No line or strength counts as a value, since the structure is unstable.", "The Born charges, as means over directions and each element's atoms, are 4.04 for Y, 3.93 for Sc, 3.02 for Si, −2.49 for C and −2.92 for N. A line's dipole needn't follow from the mean Born charges, since their principal values run from −3.42 to −2.26 for N.", "An imaginary frequency means that in r²SCAN the crystal would distort along that vibration. Moving the atoms along the vibration at 182i cm⁻¹ would lower the space group to P31c."]}, "run_times": {"this_property": ["r²SCAN DFPT Γ-point phonons, permittivity and Born charges with their ground state (26 atoms, 75 k-points, further k-points of its own for the field's response): 47 s on 16 vCPUs (AMD EPYC)."]}}